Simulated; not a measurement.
{"formula": "Na2Tl3OsO6", "space_group": "C2/m", "property": "a calculation that gave no result", "of": {"calculation": "magnetocrystalline anisotropy", "settings": {"functional": "r2SCAN", "self-consistent": false}}, "method": {"name": "magnetocrystalline anisotropy, for the crystal as relaxed in r²SCAN", "program": "dft"}, "notes": ["The remaining notes are on the crystal's structure and ground state.", "Without a U, r²SCAN can turn an insulating oxide or halide with moments into a metal.", "The magnetic orders were compared without spin–orbit coupling, which is strong on Os, and can change which is lowest.", "r²SCAN can give a metal moments that are too large, or that the real one lacks, and can choose the wrong order."], "structure": {"cell": {"a": 5.913, "b": 10.32, "c": 6.186, "beta": 105.23}, "sites": [["Na", "4g", 0, 0.1683, 0], ["Tl", "2c", 0, 0, 0.5], ["Tl", "4h", 0, 0.3309, 0.5], ["Os", "2b", 0, 0.5, 0], ["O", "4i", 0.3081, 0, 0.2146], ["O", "8j", 0.1915, 0.371, 0.1703]], "relaxed_in": "r²SCAN", "starting_structure": "a calculated one from the Alexandria database"}, "ground_state": {"method": "r²SCAN", "program": "dft", "energy_above_hull_meV_per_atom": 13, "magnetic_order": "ferromagnetic"}, "notes_on_the_results": {"notes": ["The anisotropy is not settled, since the spins' response to spin–orbit coupling could not be solved."]}, "run_times": {"this_calculation": ["r²SCAN single point with force-theorem magnetic anisotropy, stopped by an error (12 atoms, 240 k-points, spin-polarised): 60 s on 16 vCPUs (Intel Xeon)."]}}